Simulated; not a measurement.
{"formula": "C12H14N2O3S", "space_group": "P-1", "property": "Bader charges", "method": {"name": "r²SCAN+rVV10, with Bader's analysis of the density", "program": "our DFT code", "known_error": "In our tests on over 100 crystals, our DFT code's and VASP's mean charges of an element differed by 0.01 e in the median, and by about 0.3 e at most, in perchlorates, where our DFT code's match a calculation with all the electrons."}, "notes": ["Sites are numbered by element in the order of the structure's list, and are given only where an element's atoms differ by 0.05 e or more.", "A Bader charge is not an oxidation state: in a salt it's usually smaller, and in an alloy it also counts how the atoms share the space.", "Our own script averages the atoms' charges, and gives any maximum of the density on a bond between two like atoms of a non-metal or metalloid to those atoms.", "The remaining notes are on the crystal's structure and ground state.", "In a crystal of molecules, the gap in r²SCAN+rVV10 was typically 35 to 45% narrower than by G₀W₀ in our tests."], "structure": {"cell": {"a": 8.128, "b": 8.399, "c": 8.774, "alpha": 81.65, "beta": 84.99, "gamma": 81.73}, "sites": [["C", "2i", 0.0142, 0.1886, 0.0675], ["C", "2i", 0.0373, 0.7954, 0.448], ["C", "2i", 0.1379, 0.2927, 0.1024], ["C", "2i", 0.1885, 0.8527, 0.4892], ["C", "2i", 0.2074, 0.6959, 0.4187], ["C", "2i", 0.2429, 0.4643, 0.6529], ["C", "2i", 0.2581, 0.5324, 0.4998], ["C", "2i", 0.2733, 0.6899, 0.257], ["C", "2i", 0.3098, 0.3024, 0.6922], ["C", "2i", 0.3404, 0.4394, 0.3891], ["C", "2i", 0.3882, 0.2106, 0.5799], ["C", "2i", 0.405, 0.2778, 0.4253], ["H", "2i", 0.0221, 0.1443, 0.6545], ["H", "2i", 0.0111, 0.0801, 0.1521], ["H", "2i", 0.0441, 0.2615, 0.4627], ["H", "2i", 0.0404, 0.1523, 0.9525], ["H", "2i", 0.1082, 0.3322, 0.2158], ["H", "2i", 0.1416, 0.4004, 0.0166], ["H", "2i", 0.1843, 0.5357, 0.7412], ["H", "2i", 0.2159, 0.8387, 0.6095], ["H", "2i", 0.2341, 0.9543, 0.4153], ["H", "2i", 0.2616, 0.2221, 0.1019], ["H", "2i", 0.3021, 0.2461, 0.8112], ["H", "2i", 0.4101, 0.5008, 0.1494], ["H", "2i", 0.4374, 0.0849, 0.6148], ["H", "2i", 0.4677, 0.2087, 0.3369], ["O", "2i", 0.1507, 0.7148, 0.9264], ["O", "2i", 0.2999, 0.9541, 0.8853], ["O", "2i", 0.4438, 0.6762, 0.9483], ["N", "2i", 0.2564, 0.8179, 0.1507], ["N", "2i", 0.3454, 0.5371, 0.2456], ["S", "2i", 0.3015, 0.7961, 0.9732]], "relaxed_in": "r²SCAN+rVV10", "starting_structure": "a measured one from the Crystallography Open Database"}, "values": {"mean_charges_e": {"C": 0.15, "H": 0.09, "O": -1.34, "N": -1.44, "S": 3.82}, "charges_of_unlike_sites_e": {"C1": 0.4, "C2": -0.04, "C3": -0.01, "C4": -0.04, "C5": -0.03, "C6": -0.03, "C7": -0.01, "C8": 1.23, "C9": -0.03, "C10": 0.34, "C11": -0.03, "C12": -0.01, "H1": 0.08, "H2": 0.05, "H3": 0.07, "H4": 0.06, "H5": 0.01, "H6": 0.03, "H7": 0.07, "H8": 0.08, "H9": 0.08, "H10": 0.06, "H11": 0.08, "H12": 0.53, "H13": 0.06, "H14": 0.07, "O1": -1.23, "O2": -1.39, "O3": -1.4, "N1": -1.54, "N2": -1.34}, "mean_basin_volumes_Å3": {"C": 9.7, "H": 6.2, "O": 16.6, "N": 14.9, "S": 4.2}}, "ground_state": {"method": "r²SCAN+rVV10", "program": "our DFT code", "energy_above_hull_meV_per_atom": 225, "magnetic_order": "none"}, "notes_on_the_results": {"notes": ["The remaining notes are on the crystal's structure and ground state.", "Its volume ends 7% smaller than in the measured structure from which it began. The calculation leaves out thermal and zero-point expansion."]}, "run_times": {"this_property": ["Our DFT code, r²SCAN+rVV10 single point with Bader charges (64 atoms, 80 k-points): 25 s on 16 vCPUs (AMD EPYC)."]}}